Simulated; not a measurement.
{"series": "Mo through graphene with a single C vacancy, under biaxial tension", "what_changes": "the strain", "about": "These values are gathered from the members' own records, and the series may have further members that aren't given here. A pair of members is compared in the methods that have both. The methods disagree on it if two put it in opposite orders, each by more than any stated margin, and it's otherwise too close to tell if one is within that margin. Signs are counted likewise. A percentage is null where the mean size is within the margin. Agreement between methods doesn't show that they're right.", "quantities": [{"quantity": "the barrier for one neutral atom to pass through, from where it lands on the upper face (0 where it falls into the opening; a low one can hide a deep trap, as it leaves out the energy to get away), in eV", "methods_and_checks": ["Plane-wave PAW DFT in our DFT code, on a neutral, free-standing sheet. r²SCAN+rVV10 (in TaS₂ and NbS₂, rev-vdW-DF2) relaxed the minima and paths, which the learned potential PET-MAD-S 1.6 proposed, and the other functionals are single points at its structures. The barriers are unchecked, as we found no measured one for a metal's passage through a known opening. Against related measurements, mostly on supported sheets or bulk crystals, r²SCAN+rVV10 missed two of our marks. Taking a top under the free atom's energy plus 0.3 eV as passable, it gave 4 of 5 reported outcomes (3 of them inferred with DFT's help), but not the only one that was blocked, Au at bilayer silica. For K on graphene it gave a binding 46% (0.46 eV) stronger, and a height just over 7% lower, than those on graphite, against marks of 25% and 7%. It met our marks on 6 bond lengths in graphene's holes (1.2% off on average; 4 are EXAFS fits of N-doped carbon powders) and on adatoms' sites and magnetism (5 of 6 right, but not Co's site). The search can miss a lower path or minimum. A second one, with other random starts and twice the effort, moved 5 of 58 random cases' barriers by over 0.1 eV: one down by 0.4 eV (53%), and four up by 8 to 14%. Another learned potential led DFT to a barrier over 0.1 eV lower in 2 of 27 (by 4 to 5%), and to such a deeper minimum in 1 of 28 (by 7% of its binding). Cells about twice as large moved 10 barriers by 0.05 eV on average (1.5% of their mean, but 45% of the smallest), and their binding energies by up to 7%, though the cases that depend most on the k-mesh weren't among them. In 4 cases VASP, on the same structures, differed by up to 0.02 eV in the barrier (at most 8%) and up to 0.13 eV in the binding energy (29% of that one)."], "members": [{"member": "0%", "note": "In r²SCAN+rVV10 the opening holds the atom 6.7 eV more tightly than the perfect sheet does, so getting away costs more than passing.", "r²SCAN+rVV10": 4.39, "HSE06+rVV10": 4.55, "rev-vdW-DF2": 4.24, "RPBE": 4.26}, {"member": "2%", "note": "In r²SCAN+rVV10 the opening holds the atom 7.1 eV more tightly than the perfect sheet does, so getting away costs more than passing.", "r²SCAN+rVV10": 3.71, "HSE06+rVV10": 3.7, "rev-vdW-DF2": 3.7, "RPBE": 3.88}, {"member": "4%", "note": "In r²SCAN+rVV10 the opening holds the atom 7.4 eV more tightly than the perfect sheet does, so getting away costs more than passing.", "r²SCAN+rVV10": 2.64, "HSE06+rVV10": 2.57, "rev-vdW-DF2": 2.79, "RPBE": 3.03}, {"member": "6%", "note": "In r²SCAN+rVV10 the opening holds the atom 7.5 eV more tightly than the perfect sheet does, so getting away costs more than passing.", "r²SCAN+rVV10": 1.65, "HSE06+rVV10": 1.59, "rev-vdW-DF2": 1.82, "RPBE": 2.0}], "agreement": {"margin": 0.1, "all methods": {"on_each_member's_sign": {"agree": 4, "disagree": 0}, "on_each_pair's_order": {"agree": 6, "disagree": 0}}, "HSE06+rVV10 against r²SCAN+rVV10": {"on_each_member's_sign": {"agree": 4, "disagree": 0}, "on_each_pair's_order": {"agree": 6, "disagree": 0}, "mean_difference": 0.005, "mean_absolute_difference_as_percent_of_the_mean_size": 2.4, "mean_absolute_difference_in_changes_between_members_as_percent_of_their_mean_size": 8.0}, "rev-vdW-DF2 against r²SCAN+rVV10": {"on_each_member's_sign": {"agree": 4, "disagree": 0}, "on_each_pair's_order": {"agree": 6, "disagree": 0}, "mean_difference": 0.04, "mean_absolute_difference_as_percent_of_the_mean_size": 3.9, "mean_absolute_difference_in_changes_between_members_as_percent_of_their_mean_size": 12.1}, "RPBE against r²SCAN+rVV10": {"on_each_member's_sign": {"agree": 4, "disagree": 0}, "on_each_pair's_order": {"agree": 6, "disagree": 0}, "mean_difference": 0.195, "mean_absolute_difference_as_percent_of_the_mean_size": 8.4, "mean_absolute_difference_in_changes_between_members_as_percent_of_their_mean_size": 18.7}}}, {"quantity": "the atom's binding energy in the deepest minimum that was found at the opening with the sheet's atoms in their places, from the free atom (positive where it binds), in eV", "methods_and_checks": ["Plane-wave PAW DFT in our DFT code, on a neutral, free-standing sheet. r²SCAN+rVV10 (in TaS₂ and NbS₂, rev-vdW-DF2) relaxed the minima and paths, which the learned potential PET-MAD-S 1.6 proposed, and the other functionals are single points at its structures. The barriers are unchecked, as we found no measured one for a metal's passage through a known opening. Against related measurements, mostly on supported sheets or bulk crystals, r²SCAN+rVV10 missed two of our marks. Taking a top under the free atom's energy plus 0.3 eV as passable, it gave 4 of 5 reported outcomes (3 of them inferred with DFT's help), but not the only one that was blocked, Au at bilayer silica. For K on graphene it gave a binding 46% (0.46 eV) stronger, and a height just over 7% lower, than those on graphite, against marks of 25% and 7%. It met our marks on 6 bond lengths in graphene's holes (1.2% off on average; 4 are EXAFS fits of N-doped carbon powders) and on adatoms' sites and magnetism (5 of 6 right, but not Co's site). The search can miss a lower path or minimum. A second one, with other random starts and twice the effort, moved 5 of 58 random cases' barriers by over 0.1 eV: one down by 0.4 eV (53%), and four up by 8 to 14%. Another learned potential led DFT to a barrier over 0.1 eV lower in 2 of 27 (by 4 to 5%), and to such a deeper minimum in 1 of 28 (by 7% of its binding). Cells about twice as large moved 10 barriers by 0.05 eV on average (1.5% of their mean, but 45% of the smallest), and their binding energies by up to 7%, though the cases that depend most on the k-mesh weren't among them. In 4 cases VASP, on the same structures, differed by up to 0.02 eV in the barrier (at most 8%) and up to 0.13 eV in the binding energy (29% of that one)."], "members": [{"member": "0%", "r²SCAN+rVV10": 7.02, "HSE06+rVV10": 7.19, "rev-vdW-DF2": 7.6, "RPBE": 6.66}, {"member": "2%", "r²SCAN+rVV10": 7.5, "HSE06+rVV10": 7.81, "rev-vdW-DF2": 8.17, "RPBE": 7.18}, {"member": "4%", "r²SCAN+rVV10": 7.88, "HSE06+rVV10": 8.17, "rev-vdW-DF2": 8.63, "RPBE": 7.6}, {"member": "6%", "r²SCAN+rVV10": 8.16, "HSE06+rVV10": 8.42, "rev-vdW-DF2": 8.97, "RPBE": 7.92}], "agreement": {"margin": 0.1, "all methods": {"on_each_member's_sign": {"agree": 4, "disagree": 0}, "on_each_pair's_order": {"agree": 6, "disagree": 0}}, "HSE06+rVV10 against r²SCAN+rVV10": {"on_each_member's_sign": {"agree": 4, "disagree": 0}, "on_each_pair's_order": {"agree": 6, "disagree": 0}, "mean_difference": 0.258, "mean_absolute_difference_as_percent_of_the_mean_size": 3.4, "mean_absolute_difference_in_changes_between_members_as_percent_of_their_mean_size": 11.8}, "rev-vdW-DF2 against r²SCAN+rVV10": {"on_each_member's_sign": {"agree": 4, "disagree": 0}, "on_each_pair's_order": {"agree": 6, "disagree": 0}, "mean_difference": 0.703, "mean_absolute_difference_as_percent_of_the_mean_size": 9.2, "mean_absolute_difference_in_changes_between_members_as_percent_of_their_mean_size": 20.3}, "RPBE against r²SCAN+rVV10": {"on_each_member's_sign": {"agree": 4, "disagree": 0}, "on_each_pair's_order": {"agree": 6, "disagree": 0}, "mean_difference": -0.3, "mean_absolute_difference_as_percent_of_the_mean_size": 3.9, "mean_absolute_difference_in_changes_between_members_as_percent_of_their_mean_size": 10.5}}}]}